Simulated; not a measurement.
{"formula": "LaYCo2Si4", "space_group": "Pm", "property": "orbital make-up of the electronic states", "method": {"name": "r²SCAN, with Löwdin's projections of the states", "program": "our DFT code", "known_error": "In our tests on 61 crystals, our DFT code and VASP agreed within 0.05 eV on a centre and 1 point on a share nine times in ten, but another choice of orbitals often changes a share by 10 to 60% of itself, and typically moves a centre by 0.1 eV, or by 0.3 for an early metal's d and 0.7 for a metal's p."}, "notes": ["Our DFT code projects the states on free atoms' orbitals, made orthogonal by Löwdin's method, and our own script averages over energy, so counts and shares are approximate.", "A shell's centre is the mean energy of the middle 80% of its filled states, over all its element's atoms, and its marks are the means around their 10% and 90% points. Its count includes its share of the bonds, so a formally empty shell has one too.", "Energies are from the Fermi level, and states are counted down to −12 eV, or −17 for La 5d, Y 4d and Si 3p. A shell may have gaps between its marks, so its centre is a mean and needn't be a level. Weight in a distant band can pull a mark far out, and the centre too.", "Densities of states are of both spins, and are converged to about 5%, except beside narrow peaks and in dips. Those at the Fermi level are averaged over about 0.1 eV, so beside a steep edge they take in its tail.", "The rest of the states lies in shells that aren't named, such as most elements' outer s, or in no orbital, as between the atoms. Most metals' empty p shells aren't projected on, so their neighbours' counts and shares take in part of that weight.", "The d shells of La and Y are wide enough to take in part of the neighbours' states, so their weight in the filled states and at the Fermi level can be too high.", "The f shell of La is empty in the free atom, so its count is mixed in from other states, and its weight in the filled states and at the Fermi level depends much on the projection.", "The remaining notes are on the crystal's structure and ground state.", "r²SCAN puts the magnetic metals Cr, Fe and Co too low in energy beside many of their compounds, so one that has been made can seem unstable, most of all where that element is among its competing phases.", "r²SCAN can give a metal moments that are too large, or that the real one lacks, and can choose the wrong order."], "values": {"filled_shells": {"La 5d": {"electrons_per_atom": 2.5, "centre_eV": -2.86, "lower_mark_eV": -8.2, "upper_mark_eV": -0.5}, "La 4f": {"electrons_per_atom": 0.2, "centre_eV": -1.98, "lower_mark_eV": -5.8, "upper_mark_eV": -0.3}, "Y 4d": {"electrons_per_atom": 2.2, "centre_eV": -2.79, "lower_mark_eV": -8.2, "upper_mark_eV": -0.4}, "Co 3d": {"electrons_per_atom": 8.0, "centre_eV": -2.09, "lower_mark_eV": -3.9, "upper_mark_eV": -0.8}, "Si 3p": {"electrons_per_atom": 2.9, "centre_eV": -3.59, "lower_mark_eV": -7.8, "upper_mark_eV": -1.1}}, "states_at_the_fermi_level_per_eV_per_atom": 0.4, "mean_states_per_eV_per_atom_in_ranges_from_the_fermi_level": {"−1.5 to 0 eV": 0.7, "−0.3 to 0 eV": 0.48, "0 to 0.3 eV": 0.37, "0 to 1.5 eV": 0.41}, "shares_at_the_fermi_level_percent": {"Co 3d": 35, "Si 3p": 24, "La 5d": 15, "Y 4d": 14, "La 4f": 3, "the rest": 9}, "states_at_the_fermi_level_per_eV_per_atom_of_its_element": {"La 5d": 0.48, "La 4f": 0.08, "Y 4d": 0.45, "Co 3d": 0.55, "Si 3p": 0.19}}, "structure": {"cell": {"a": 4.285, "b": 4.023, "c": 8.127, "beta": 103.68}, "sites": [["La", "1a", 0, 0, 0], ["Y", "1b", 0.2112, 0.5, 0.4141], ["Co", "1a", 0.724, 0, 0.5858], ["Co", "1b", 0.4747, 0.5, 0.8171], ["Si", "1a", 0.2811, 0, 0.6947], ["Si", "1a", 0.6511, 0, 0.3022], ["Si", "1b", 0.5626, 0.5, 0.1177], ["Si", "1b", 0.9185, 0.5, 0.704]], "relaxed_in": "r²SCAN", "starting_structure": "a calculated one from the Open Quantum Materials Database"}, "ground_state": {"method": "r²SCAN", "program": "our DFT code", "energy_above_hull_meV_per_atom": 30, "magnetic_order": "ferromagnetic"}, "notes_on_the_results": {"notes": ["Within 1.5 eV of the Fermi level the density of states, per eV and atom and averaged over about 0.1 eV, is highest (1.13) at the lower end of that range. Within 1.5 eV of the Fermi level it is lowest (0.27) at +1.20 eV."]}, "run_times": {"this_property": ["Our DFT code, r²SCAN single point with density of states (8 atoms, 405 k-points, 2,304-point k-mesh for the density of states, spin-polarised): 88 s on 16 vCPUs (AMD EPYC)."]}}